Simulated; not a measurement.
{"formula": "Al2PuCmO6", "space_group": "Cm", "property": "orbital make-up of the electronic states", "method": {"name": "r²SCAN+U (U = 1 eV on Pu), with Löwdin's projections of the states", "program": "dft", "known_error": "We haven't tested it with a U on an f shell, and without a U another choice of orbitals often changes a share by 10 to 60% of itself, and typically moves a centre by 0.1 eV, or by 0.3 for an early metal's d and 0.7 for a metal's p."}, "notes": ["The DFT code projects the states on free atoms' orbitals, made orthogonal by Löwdin's method, and our own script averages over energy, so counts and shares are approximate.", "A shell's centre is the mean energy of the middle 80% of its filled states, over all its element's atoms, and its marks are the means around their 10% and 90% points. Its count includes its share of the bonds, so a formally empty shell has one too.", "What a shell has below the lowest energy that is counted, as in the 2s bands of N, O and F, is left out, so its count can be short.", "Energies are from the valence-band top, and states are counted down to −12 eV. A shell may have gaps between its marks, so its centre is a mean and needn't be a level. Weight in a distant band can pull a mark far out, and the centre too.", "The U lowers the filled states of the shell that it acts on and raises the empty ones, so these figures depend on its size.", "In reality the 5f states of Pu and Cm are much changed by spin–orbit coupling and by correlation, which are left out, so their figures are only a rough guide.", "The shares of the highest filled and the lowest empty state are means over any states that are degenerate with them. Those within 0.3 eV can differ, since a flatter band nearby can outweigh that state.", "The rest of the states lies in shells that aren't named, such as most elements' outer s, or in no orbital, as between the atoms. Most metals' empty p shells aren't projected on, so their neighbours' counts and shares take in part of that weight.", "The d shells of Pu and Cm are wide enough to take in part of the neighbours' states, so their weight in the filled states can be too high.", "The remaining notes are on the crystal's structure and ground state.", "Nearly all the compounds of Cm from which the hull is built are copies of like elements' compounds, so a missing competing phase is likelier than usual.", "r²SCAN+U can choose the wrong magnetic order, or give one to a crystal that really has none."], "caution": "The crystal's structure or ground state is in some doubt; see the notes after the results.", "structure": {"cell": {"a": 7.472, "b": 7.466, "c": 5.308, "beta": 134.4}, "sites": [["Al", "4b", 0, 0.25, 0], ["Pu", "2a", 0.0022, 0, 0.5012], ["Cm", "2a", 0.4959, 0, 0.498], ["O", "2a", 0.5538, 0, 0.0279], ["O", "2a", 0.9419, 0, 0.9649], ["O", "4b", 0.2522, 0.2092, 1.004], ["O", "4b", 0.2512, 0.2321, 0.5001]], "relaxed_in": "r²SCAN+U (U = 1 eV on Pu)", "starting_structure": "a guess, made by putting other elements into another crystal's structure, with its cell estimated from like compounds, by learned potentials and a fit to DFT's volumes"}, "values": {"filled_shells": {"Al 3p": {"electrons_per_atom": 0.6, "centre_eV": -6.37, "lower_mark_eV": -8.0, "upper_mark_eV": -4.3}, "Pu 6d": {"electrons_per_atom": 1.2, "centre_eV": -5.24, "lower_mark_eV": -7.4, "upper_mark_eV": -3.3}, "Pu 5f": {"electrons_per_atom": 5.2, "centre_eV": -1.12, "lower_mark_eV": -2.9, "upper_mark_eV": -0.3}, "Cm 6d": {"electrons_per_atom": 1.1, "centre_eV": -5.1, "lower_mark_eV": -7.3, "upper_mark_eV": -2.8}, "Cm 5f": {"electrons_per_atom": 7.1, "centre_eV": -2.84, "lower_mark_eV": -4.1, "upper_mark_eV": -2.2}, "O 2p": {"electrons_per_atom": 5.0, "centre_eV": -4.69, "lower_mark_eV": -7.3, "upper_mark_eV": -2.8}}, "shares_within_0.3_eV_of_the_valence_band_top_percent": {"Pu 5f": 88, "O 2p": 8, "Pu 6d": 1, "the rest": 2}, "shares_within_0.3_eV_of_the_conduction_band_bottom_percent": {"Pu 5f": 92, "O 2p": 3, "Pu 6d": 2, "Cm 5f": 2, "the rest": 2}, "shares_of_the_highest_filled_state_percent": {"Pu 5f": 81, "O 2p": 12, "Pu 6d": 3, "Cm 5f": 1, "Cm 6d": 1, "the rest": 2}, "shares_of_the_lowest_empty_state_percent": {"Pu 5f": 97, "Pu 6d": 1, "the rest": 2}, "other_spins_edge_below_the_valence_band_top_eV": 1.57, "other_spins_edge_above_the_conduction_band_bottom_eV": 0.84, "top_and_bottom_have_opposite_spins": false}, "ground_state": {"method": "r²SCAN+U", "program": "dft", "energy_above_hull_meV_per_atom": 5, "magnetic_order": "ferrimagnetic"}, "notes_on_the_results": {"notes": ["The remaining notes are on the crystal's structure and ground state.", "The ground state's moments on plutonium are the spins alone, without the orbital moments that spin–orbit coupling brings. The real moments on plutonium, and their order, may be quite different, or they may vanish.", "The electrons with a U may settle in several states, and this is the lowest that a search found in this cell."]}, "run_times": {"this_property": ["r²SCAN+U single point with density of states (10 atoms, 252 k-points, 2,535-point k-mesh for the density of states, spin-polarised): 56 s on 16 vCPUs (AMD EPYC)."]}}